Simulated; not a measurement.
{"formula": "Ti3TaN4", "space_group": "Pm-3m", "property": "dilute substitutional solute", "of": {"solute": "In"}, "method": {"name": "r²SCAN supercell, relaxed in a fixed cell and corrected for its strain", "program": "dft", "known_error": "In pure non-magnetic metals, plain r²SCAN missed 22 measured heats of solution by 0.13 eV on average and up to 0.5, 32 changes of volume by 0.6 Å³ and up to 3.8, with transition metals' the worst, and 18 bindings with a vacancy by 0.07 eV and up to 0.2, and all three heats at saturation were 0.3 to 0.7 eV too high; no compound was checked."}, "notes": ["One atom of In took the place of one of Ta or Ti or N in a supercell of 72 atoms that repeats every 9.6 Å, and the atoms were relaxed in the fixed cell. Each of four unlike sites was calculated.", "No site between the atoms was calculated. Each relaxation kept its starting symmetry, so a lower form with less would have been missed. Zero-point motion and the entropy of vibrations are left out.", "An element's sites are numbered in the order in which the structure lists them.", "The values leave out spin–orbit coupling."], "values": {"replaces": "Ta", "heat_of_solution_from_its_element_eV": 2.59, "chemical_potential_of_the_replaced_atom_for_that_heat_from_its_element_eV": -1.56, "heat_of_solution_at_saturation_eV": 2.59, "change_of_volume_Å3_per_solute_atom": 4.4}, "structure": {"cell": {"a": 4.28}, "sites": [["Ti", "3c", 0, 0.5, 0.5], ["Ta", "1a", 0, 0, 0], ["N", "1b", 0.5, 0.5, 0.5], ["N", "3d", 0.5, 0, 0]], "relaxed_in": "r²SCAN", "starting_structure": "an ordered model of a disordered alloy, made by putting other elements into a structure from the Materials Project or the Crystallography Open Database and relaxing it with the learned potential PET-OMat"}, "ground_state": {"method": "r²SCAN", "program": "dft", "energy_above_hull_meV_per_atom": 64, "magnetic_order": "none"}, "notes_on_the_results": {"notes": ["Its heat of solution on Ta is 2.59 eV, counted from tetragonal In (space group I4/mmm). That is for the growth of the host that favours the solute most, with a chemical potential, counted from the element at 0 K, of −1.56 eV for Ta, in equilibrium with solid TiN from the Materials Project and solid TiTa₉N₁₂ from our own calculations. It would be 3.04 eV on Ti, 7.92 eV on N1 and 9.45 eV on N2, in the growth that favours each. So those differences aren't site preferences. In a growth in which the host is poorest in Ta, the In prefers the site of Ta to that of Ti by 0.45 eV. In a growth in which the host is poorest in Ti, the In prefers the site of Ta to that of Ti by 0.45 eV. In a growth in which the host is poorest in N, the In prefers the site of Ta to that of Ti by 0.45 eV. None of the compounds of In that were calculated would form first in that growth, so the heat at saturation is the same. The higher that is, the less dissolves. The host lies 64 meV per atom above its competing phases, which set the chemical potentials. Its own atoms' are on average that much higher, and one element's may be several times that, which would shift the heats.", "Relaxing moves the nearest atoms: 6 N by 0.05 Å outwards on average. By the cell's stress and the host's bulk modulus, each atom of In would swell the crystal by 4.4 Å³, or 45% of a mean atom's volume. For the fixed cell's strain, 0.02 eV has been taken off its energy there. No moment was put on the solute."]}, "run_times": {"this_property": ["Choice of a supercell: 3 s on 16 vCPUs (AMD EPYC).", "r²SCAN single point, 11 runs: from 21 s (8 atoms, 1,944 k-points) to 4.2 min (72 atoms, 6×6×6 k-mesh) on 16 vCPUs (AMD EPYC), summing to 14 min.", "r²SCAN relaxation in a fixed cell, 8 runs (72 atoms, 3×3×3 k-mesh): from 23 s (5 steps) to 62 s (8 steps) on 16 vCPUs (AMD EPYC), summing to 5.0 min.", "Together these used 5.1 vCPU-hours.", "Its runs, timed or not, include those on the perfect crystal, but not any shared ones behind its elements' energies and its competing phases."]}}